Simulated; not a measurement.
{"formula": "CsRbAgAs", "space_group": "P2_1/m", "property": "spin–orbit splittings at the band edges", "method": {"name": "r²SCAN with spin–orbit coupling", "program": "dft", "known_error": "In our tests on 11 semiconductors with no atom heavier than tellurium, r²SCAN's split-off energies were typically 5% under the measured ones (in Carrier and Wei, arXiv:cond-mat/0403409), while its gaps are usually too narrow, and its spin splittings have had only one test against measurement (Sakano et al., arXiv:1205.3005)."}, "notes": ["The bands, and so the gap, were made self-consistent with spin–orbit coupling, with no atom moved.", "The crystal has an inversion, which with time reversal keeps every level twofold, so no band's spins are split.", "Coordinates of k are in the reciprocal axes of the conventional cell.", "The remaining notes are on the crystal's structure and ground state.", "The gap in r²SCAN+rVV10 is typically 20 to 30% too narrow, by our tests."], "structure": {"cell": {"a": 6.487, "b": 6.218, "c": 6.991, "beta": 106.41}, "sites": [["Cs", "2e", 0.4535, 0.25, 0.8194], ["Rb", "2e", 0.8051, 0.25, 0.4915], ["Ag", "2a", 0, 0, 0], ["As", "2e", 0.2287, 0.25, 0.2612]], "relaxed_in": "r²SCAN+rVV10", "starting_structure": "a calculated one from the Open Quantum Materials Database"}, "values": {"r²SCAN_gap_without_the_coupling_eV": 1.31, "r²SCAN_gap_with_the_coupling_eV": 1.31, "valence_top_at": "Γ", "conduction_bottom_at": "zone-boundary point k = (0, 0, 0.5)", "valence_spin_splitting_meV": 0, "valence_spin_splitting_coefficient_α_eV_Å": 0, "conduction_spin_splitting_meV": 0, "conduction_spin_splitting_coefficient_α_eV_Å": 0}, "ground_state": {"method": "r²SCAN+rVV10", "program": "dft", "energy_above_hull_meV_per_atom": 1, "magnetic_order": "none"}, "notes_on_the_results": {"notes": ["Without the coupling, neither edge is a threefold level that lies clear of the other bands, so no split-off energy is given."]}, "run_times": {"this_property": ["r²SCAN single point, 2 runs (8 atoms): 14 s (36 k-points) and 28 s (150 k-points) on 4 vCPUs (Intel Xeon).", "r²SCAN single point with band energies (8 atoms, 36 k-points, bands at 99 k-points): 10 s on 16 vCPUs (Intel Xeon).", "r²SCAN single point with band energies (8 atoms, 36 k-points, bands at 21 k-points): 17 s on 4 vCPUs (Intel Xeon).", "r²SCAN+SOC single point with band energies (8 atoms, 36 k-points, with a search for the band edges over many further k-points): 20 s on 16 vCPUs (Intel Xeon).", "Together these used 12 vCPU-minutes."]}}